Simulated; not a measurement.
{"formula": "MgZnW2N4", "space_group": "P-3m1", "property": "large polarons", "method": {"name": "r²SCAN, by Fröhlich's model and Feynman's solution of it, from the band masses, the Born charges and the vibrations at Γ", "program": "dft", "known_error": "In our tests on six simple semiconductors and halides, the electrons' coupling lay within 20% of the value that follows from measurements in five (listed by Devreese, arXiv:cond-mat/0004497) and was half of it in CuCl (whose measured phonon we took from memory), and holes, edges of d or f bands and compounds of Pb, Bi or Po weren't tested."}, "notes": ["Spin–orbit coupling is left out. Where an edge is made of the levels of W, other than s levels, it can change that carrier's mass severalfold, and the other values change with the mass.", "Masses are in electron masses, at the polar phonons' energy from each band edge, and α is the Fröhlich coupling. The model leaves out short-range forces, which can trap a carrier whatever its α.", "Here k is in the reciprocal vectors of the cell that is given."], "caution": "Some of these results are doubtful; see the notes after them.", "structure": {"cell": {"a": 2.907, "c": 10.664}, "sites": [["Mg", "1a", 0, 0, 0], ["Zn", "1b", 0, 0, 0.5], ["W", "2d", "1/3", "2/3", 0.2475], ["N", "2d", "1/3", "2/3", 0.6306], ["N", "2d", "1/3", "2/3", 0.874]], "relaxed_in": "r²SCAN", "starting_structure": "a calculated one from the Open Quantum Materials Database"}, "values": {"electron_frohlich_coupling": 0.757, "electron_polaron_binding_meV": 27, "electron_polaron_mass_m_e": 0.64, "hole_frohlich_coupling": 0.709, "hole_polaron_binding_meV": 26, "hole_polaron_mass_m_e": 0.55, "mean_longitudinal_polar_phonon_meV": 36}, "ground_state": {"method": "r²SCAN", "program": "dft", "energy_above_hull_meV_per_atom": 17, "magnetic_order": "none"}, "notes_on_the_results": {"notes": ["ε∞ is 10.83 and ε₀ is 21.6, and 1/ε∞ − 1/ε₀, as a mean over directions, is 0.0471. The longitudinal polar modes that screen most lie between 12 and 89 meV. One mean stands for them only roughly.", "Electrons, at a point near k = (0.15, 0.15, 0): the conductivity mass is 0.56, and α uses ⟨√m⟩² = 0.57. Summed over the polar modes, α is 0.76, and with a mean phonon of 35 meV the length √(ħ/2mω) is 13.8 Å. The polaron is bound by 27.0 meV, and its mass is 0.64.", "Holes, at Γ: the conductivity mass is 0.48, and α uses ⟨√m⟩² = 0.50. Summed over the polar modes, α is 0.71, and with a mean phonon of 37 meV the length √(ħ/2mω) is 14.5 Å. The polaron is bound by 26.2 meV, and its mass is 0.55.", "With so narrow a calculated gap, ε∞ and a light band's mass can be far off, and the polarons' values with them.", "The remaining notes are on the crystal's structure and ground state.", "At its size, the gap in r²SCAN is typically 20 to 40% too narrow, by our tests, and can be under half the real one."]}, "run_times": {"this_property": ["r²SCAN DFPT Γ-point phonons, permittivity and Born charges with their ground state (8 atoms, 225 k-points, further k-points of its own for the field's response): 14 s on 16 vCPUs (AMD EPYC).", "r²SCAN single point with band energies, 3 runs (8 atoms, 324 k-points): from 9 s (bands at 1 k-point) to 25 s (bands at 197 k-points) on 4 vCPUs (Intel Xeon), summing to 47 s.", "Together these used 6.9 vCPU-minutes."]}}